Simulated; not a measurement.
{"formula": "Ti2RhGa", "space_group": "P4/mmm", "property": "Bader charges", "method": {"name": "r²SCAN, with Bader's analysis of the density", "program": "our DFT code", "known_error": "In our tests on over 100 crystals, our DFT code's and VASP's mean charges of an element differed by 0.01 e in the median, and by about 0.3 e at most, in perchlorates, where our DFT code's match a calculation with all the electrons."}, "notes": ["A Bader charge is not an oxidation state: in a salt it's usually smaller, and in an alloy it also counts how the atoms share the space.", "Our own script averages the atoms' charges, and gives any maximum of the density on a bond between two like atoms of a non-metal or metalloid to those atoms.", "Electrons between the atoms, as in an electride, count as an atom's unless the density has a maximum there.", "The remaining notes are on the crystal's structure and ground state.", "r²SCAN can give a metal moments that are too large, or that the real one lacks, and can choose the wrong order."], "caution": "The crystal's structure or ground state is in some doubt; see the notes after the results.", "structure": {"cell": {"a": 4.019, "c": 3.744}, "sites": [["Ti", "2e", 0, 0.5, 0.5], ["Rh", "1a", 0, 0, 0], ["Ga", "1c", 0.5, 0.5, 0]], "relaxed_in": "r²SCAN", "starting_structure": "a calculated one from the Alexandria database"}, "values": {"mean_charges_e": {"Ti": 1.2, "Rh": -1.58, "Ga": -0.81}, "mean_basin_volumes_Å3": {"Ti": 10.8, "Rh": 21.4, "Ga": 17.6}}, "ground_state": {"method": "r²SCAN", "program": "our DFT code", "energy_above_hull_meV_per_atom": 67, "magnetic_order": "ferromagnetic", "kind_of_order_is_decided_in_this_method": false}, "notes_on_the_results": {"notes": ["The remaining notes are on the crystal's structure and ground state.", "The magnetic order is undecided, since the lowest states are too close to rank with confidence."]}, "run_times": {"this_property": ["Our DFT code, r²SCAN single point with Bader charges (4 atoms, 3,456 k-points, spin-polarised): 80 s on 4 vCPUs (AMD EPYC)."]}}